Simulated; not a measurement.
{"formula": "Rb2(O2)2Cl", "space_group": "P4_2/mnm", "property": "relaxed structure and formation energy", "method": {"name": "r²SCAN+rVV10", "program": "dft"}, "notes": ["A learned potential took the relaxation's first steps, and DFT finished it. No distortion of lower symmetry was looked for, except any that an order of spins or orbitals brings, so the crystal may be unstable against one.", "The hull is built from a list of measured and predicted phases of these elements, in the same method. Most of those were relaxed by a learned potential and then loosely by DFT, which in a few left the potential's cell as it was.", "The formation energy is relative to bcc Rb, Cl₂ molecules and O₂ molecules.", "Our list of phases has no other structure of this formula, so none was compared.", "r²SCAN+rVV10 can give a metal moments that are too large, or that the real one lacks, and can choose the wrong order."], "caution": "Some of these results are doubtful; see the notes after them.", "structure": {"cell": {"a": 7.89, "c": 5.104}, "sites": [["Rb", "4f", 0.2995, 0.2995, 0], ["Cl", "2a", 0, 0, 0], ["O", "8i", 0.0427, 0.5679, 0]], "relaxed_in": "r²SCAN+rVV10", "before_relaxation": {"source": "a calculated one from the Alexandria database", "space_group": "P4_2/mnm", "cell": {"a": 8.138, "c": 5.345}, "sites": [["Rb", "4f", 0.2984, 0.2984, 0], ["Cl", "2a", 0, 0, 0], ["O", "8i", 0.043, 0.5666, 0]]}}, "values": {"formation_energy_eV_per_atom": -1.044, "energy_above_hull_meV_per_atom": 53, "cohesive_energy_eV_per_atom": 3.1, "band_gap_eV": 0.0, "states_at_fermi_level_per_eV_per_atom": 0.22, "unenhanced_sommerfeld_coefficient_mJ_per_K2_per_mol_of_atoms": 0.51, "density_g_per_cm3": 2.83, "volume_Å3_per_atom": 22.69, "magnetic_order": "ferromagnetic", "kind_of_order_is_decided_in_this_method": false, "net_moment_μB_per_formula_unit": 3.0, "dimensions_of_bonding": 3, "is_polar": false, "nearest_neighbours_Å": {"O–O": 1.27, "Rb–O": 2.9, "Rb–Cl": 3.34}, "neighbours": {"Rb": "8 O (2 at 2.90, 2 at 2.93 and 4 at 3.38 Å) and 3 Cl (1 at 3.34 and 2 at 3.39 Å)", "Cl": "6 Rb (2 at 3.34 and 4 at 3.39 Å)", "O": "1 O at 1.27 Å and 4 Rb (1 at 2.90, 1 at 2.93 and 2 at 3.38 Å)"}, "lowest_mixture_of_other_formulas": [{"formula": "RbO2", "space_group": "Immm", "share_of_atoms": 0.429, "formation_energy_eV_per_atom": -0.992, "structure_is_by_analogy": true}, {"formula": "RbClO4", "space_group": "Pnma", "share_of_atoms": 0.429, "formation_energy_eV_per_atom": -0.807, "structure_is_from": "the Materials Project"}, {"formula": "RbCl", "space_group": "Pm-3m", "share_of_atoms": 0.143, "formation_energy_eV_per_atom": -2.282, "structure_is_from": "the Materials Project"}], "energy_above_that_mixture_meV_per_atom": 53}, "notes_on_the_results": {"notes": ["The states at the Fermi level are averaged over about 0.1 eV. Its bands overlap so little that this average may be what gives it most of them, so they and the Sommerfeld coefficient are only rough.", "The RbCl in the mixture lies 5 meV per atom below its usual form, which is in space group Fm-3m (COD 9009736).", "The magnetic order is undecided, since the lowest states are too close to rank with confidence.", "Any gap is under 0.05 eV, as the valence and conduction bands touch or nearly do. The crystal's O₂ or O₃ groups have unpaired electrons, which r²SCAN+rVV10 spreads into a band. The superoxides of K, Rb and Cs are really insulators (Kováčik et al., 2012, arXiv:1206.1423), and this crystal may well be one too."], "on_the_method": {"known_error": "On compounds with a large volume per atom in our tests, it missed measured formation enthalpies by 0.06 eV per atom and volumes by 1.7% on average. Its competing phases and elements may have used any of our builds. Put on one zero, their energies agreed within 0.13 meV per atom in nine of ten, but about one magnetic run in fifty ended in another state."}}, "run_times": {"relaxation_and_ground_state": ["The learned potential PET-MAD, first guess at the structure, which DFT may not use (14 atoms): 9 s on 4 vCPUs (Intel Xeon).", "r²SCAN+rVV10 single point, 3 runs (14 atoms): from 11 s (45 k-points, spin-polarised) to 15 s (90 k-points, spin-polarised, light settings) on 4 vCPUs (Intel Xeon), summing to 37 s.", "r²SCAN+rVV10 single point, 16 runs (spin-polarised): from 6 s (14 atoms, 90 k-points, light settings) to 55 s (28 atoms, 192 k-points) on 16 vCPUs (Intel Xeon), summing to 4.2 min.", "r²SCAN+rVV10 relaxation, 3 runs (spin-polarised): from 8 s (14 atoms, 128 k-points, 2 steps) to 20 s (28 atoms, 3×3×3 k-mesh, 5 steps) on 16 vCPUs, summing to 42 s.", "r²SCAN+rVV10 single point with band energies, 5 runs (14 atoms, 384 k-points, spin-polarised): from 13 s (bands at 13 k-points) to 25 s (bands at 246 k-points) on 16 vCPUs (Intel Xeon), summing to 98 s.", "Together these used 1.8 vCPU-hours."]}}